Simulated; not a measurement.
{"formula": "CuAg2Zn", "space_group": "P4mm", "property": "Bader charges", "method": {"name": "r²SCAN, with Bader's analysis of the density", "program": "our DFT code", "known_error": "In our tests on over 100 crystals, our DFT code's and VASP's mean charges of an element differed by 0.01 e in the median, and by about 0.3 e at most, in perchlorates, where our DFT code's match a calculation with all the electrons."}, "notes": ["Sites are numbered by element in the order of the structure's list, and are given only where an element's atoms differ by 0.05 e or more.", "A Bader charge is not an oxidation state: in a salt it's usually smaller, and in an alloy it also counts how the atoms share the space.", "Our own script averages the atoms' charges, and gives any maximum of the density on a bond between two like atoms of a non-metal or metalloid to those atoms.", "Electrons between the atoms, as in an electride, count as an atom's unless the density has a maximum there."], "structure": {"cell": {"a": 2.912, "c": 7.027}, "sites": [["Cu", "1a", 0, 0, 0], ["Ag", "1a", 0, 0, 0.4602], ["Ag", "1b", 0.5, 0.5, 0.7525], ["Zn", "1b", 0.5, 0.5, 0.2027]], "relaxed_in": "r²SCAN", "starting_structure": "a calculated one from the Alexandria database"}, "values": {"mean_charges_e": {"Cu": -0.04, "Ag": -0.1, "Zn": 0.23}, "charges_of_unlike_sites_e": {"Ag1": -0.12, "Ag2": -0.07}, "mean_basin_volumes_Å3": {"Cu": 12.7, "Ag": 17.1, "Zn": 12.7}}, "ground_state": {"method": "r²SCAN", "program": "our DFT code", "energy_above_hull_meV_per_atom": 53, "magnetic_order": "none"}, "notes_on_the_results": {"notes": ["The remaining notes are on the crystal's structure and ground state.", "The crystal's relaxation began in space group Pmm2 with 4 atoms in the primitive cell, and ended within 0.03 Å of the higher symmetry of space group P4mm."]}, "run_times": {"this_property": ["Our DFT code, r²SCAN single point with Bader charges (4 atoms, 3,468 k-points): 57 s on 4 vCPUs (Intel Xeon)."]}}